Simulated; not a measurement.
{"formula": "SrSO4", "space_group": "P2_1/c", "property": "phonon spectrum", "method": {"name": "harmonic phonons by finite displacements in r²SCAN", "program": "The DFT code for the forces and phonopy 4.13 for the interpolation, with our own scripts for the force constants and sums", "known_error": "In our tests of r²SCAN on insulators without moments, the highest optical frequency at Γ, without any longitudinal shift, was typically 1.3% from the measured one (91 crystals) and the entropy at 298 K 1.2% (62), with nine in ten within about 6 and 4%, but one soft polar mode was 30% too low."}, "notes": ["The force constants are from frozen waves at 8 distinct wavevectors, on a superlattice that is at least 13 Å across.", "The LO–TO splitting is from Born charges and ε∞ found by perturbation theory with r²SCAN.", "The optical frequencies at Γ are without the shift of the longitudinal modes.", "The sums over the modes are given whether or not the crystal survives to each temperature, and leave out anharmonicity and thermal expansion.", "An instability between the calculated wavevectors could be missed, as could a weak one to a uniform strain.", "The Debye temperature is that of a Debye spectrum with the same mean frequency, and can lie far from the usual one, which rests on the sound waves.", "The dispersion's lines are in the reciprocal axes of the conventional cell, and run from Γ up to the wave that doubles the primitive cell. A point with * is interpolated, which is least sure for the lowest branches, and can make a real mode imaginary. At ζ = 0 the longitudinal modes have their shift for that direction.", "Wavevectors q are in the reciprocal axes of the conventional cell.", "The remaining notes are on the crystal's structure and ground state.", "The gap in r²SCAN is typically 20 to 30% too narrow, by our tests."], "values": {"has_imaginary_modes": false, "highest_frequency_cm-1": 1242, "optical_frequencies_at_gamma_cm-1": [78, 78, 86, 90, 104, 106, 108, 114, 123, 124, 125, 132, 136, 137, 143, 147, 157, 157, 163, 169, 171, 175, 176, 182, 184, 196, 196, 198, 211, 217, 219, 222, 231, 421, 425, 432, 437, 476, 490, 490, 497, 581, 586, 597, 599, 609, 609, 610, 622, 641, 646, 646, 650, 990, 990, 993, 996, 1071, 1074, 1077, 1111, 1120, 1123, 1133, 1138, 1148, 1164, 1168, 1171], "highest_longitudinal_frequency_at_gamma_cm-1": 1242, "frequencies_at_zone_boundary_cm-1": {"q = (0, 0, 1/2)": [51, 51, 63, 63, 90, 90, 106, 106, 109, 109, 122, 122, 131, 131, 133, 133, 142, 142, 155, 155, 162, 162, 170, 170, 179, 179, 184, 184, 194, 194, 213, 213, 218, 218, 227, 227, 422, 422, 437, 437, 482, 482, 494, 494, 584, 584, 598, 598, 612, 612, 621, 621, 643, 643, 649, 649, 991, 991, 993, 993, 1072, 1072, 1093, 1093, 1123, 1123, 1143, 1143, 1159, 1159, 1204, 1204], "q = (0, 1/2, 0)": [56, 56, 63, 63, 85, 85, 105, 105, 110, 110, 116, 116, 119, 119, 132, 132, 147, 147, 151, 151, 164, 164, 178, 178, 180, 180, 184, 184, 199, 199, 211, 211, 215, 215, 229, 229, 424, 424, 433, 433, 483, 483, 494, 494, 592, 592, 596, 596, 607, 607, 617, 617, 644, 644, 649, 649, 992, 992, 993, 993, 1073, 1073, 1120, 1120, 1127, 1127, 1143, 1143, 1153, 1153, 1183, 1183], "q = (0, 1/2, 1/2)": [57, 57, 89, 89, 92, 92, 101, 101, 111, 111, 115, 115, 131, 131, 136, 136, 150, 150, 155, 155, 169, 169, 173, 173, 180, 180, 182, 182, 189, 189, 205, 205, 213, 213, 227, 227, 428, 428, 430, 430, 484, 484, 492, 492, 588, 588, 594, 594, 614, 614, 617, 617, 645, 645, 647, 647, 991, 991, 993, 993, 1081, 1081, 1086, 1086, 1127, 1127, 1144, 1144, 1175, 1175, 1184, 1184], "q = (1/2, 0, 0)": [62, 69, 81, 89, 92, 96, 106, 108, 116, 120, 124, 124, 128, 129, 140, 144, 147, 149, 153, 159, 166, 172, 173, 175, 178, 179, 187, 190, 197, 200, 200, 201, 217, 217, 229, 234, 420, 424, 436, 436, 476, 477, 479, 491, 583, 587, 593, 601, 610, 611, 612, 617, 651, 652, 652, 656, 991, 992, 993, 993, 1068, 1083, 1083, 1097, 1107, 1121, 1135, 1144, 1153, 1159, 1203, 1239], "q = (1/2, 0, 1/2)": [67, 67, 71, 71, 91, 91, 103, 103, 114, 114, 124, 124, 132, 132, 139, 139, 142, 142, 155, 155, 165, 165, 183, 183, 185, 185, 189, 189, 194, 194, 202, 202, 211, 211, 236, 236, 422, 422, 435, 435, 479, 479, 485, 485, 584, 584, 597, 597, 608, 608, 617, 617, 652, 652, 657, 657, 991, 991, 994, 994, 1079, 1079, 1092, 1092, 1121, 1121, 1134, 1134, 1162, 1162, 1212, 1212], "q = (1/2, 1/2, 1/2)": [79, 79, 86, 86, 97, 97, 104, 104, 106, 106, 119, 119, 133, 133, 139, 139, 152, 152, 158, 158, 173, 173, 178, 178, 180, 180, 184, 184, 192, 192, 197, 197, 224, 224, 228, 228, 424, 424, 432, 432, 480, 480, 483, 483, 590, 590, 593, 593, 608, 608, 616, 616, 654, 654, 654, 654, 992, 992, 992, 992, 1081, 1081, 1090, 1090, 1124, 1124, 1139, 1139, 1160, 1160, 1205, 1205], "q = (1/2, 1/2, 0)": [86, 86, 95, 95, 98, 98, 111, 111, 116, 116, 117, 117, 133, 133, 139, 139, 144, 144, 158, 158, 168, 168, 169, 169, 180, 180, 193, 193, 196, 196, 207, 207, 212, 212, 231, 231, 427, 427, 430, 430, 475, 475, 486, 486, 588, 588, 595, 595, 610, 610, 615, 615, 650, 650, 654, 654, 991, 991, 993, 993, 1074, 1074, 1089, 1089, 1114, 1114, 1139, 1139, 1172, 1172, 1210, 1210]}, "dispersion_cm-1": {"(ζ, 0, 0)": {"ζ = 0": [0, 0, 0, 78, 78, 86, 90, 104, 106, 111, 114, 123, 125, 128, 132, 136, 137, 147, 154, 157, 157, 163, 171, 174, 176, 182, 184, 184, 196, 198, 211, 217, 219, 222, 231, 253, 421, 425, 432, 437, 476, 490, 491, 497, 581, 586, 598, 599, 609, 610, 612, 622, 646, 647, 650, 654, 990, 992, 993, 996, 1074, 1077, 1084, 1111, 1120, 1126, 1133, 1138, 1148, 1168, 1171, 1240], "ζ = 1/4*": [41, 49, 70, 76, 87, 102, 102, 109, 111, 116, 118, 120, 125, 127, 134, 139, 144, 153, 156, 159, 162, 164, 168, 175, 175, 177, 186, 187, 188, 205, 207, 208, 215, 222, 231, 243, 421, 425, 434, 437, 475, 483, 486, 494, 583, 585, 596, 598, 610, 610, 612, 620, 648, 649, 653, 654, 991, 993, 993, 994, 1074, 1078, 1081, 1108, 1108, 1126, 1131, 1149, 1150, 1155, 1190, 1240], "ζ = 1/2": [62, 69, 81, 89, 92, 96, 106, 108, 116, 120, 124, 124, 128, 129, 140, 144, 147, 149, 153, 159, 166, 172, 173, 175, 178, 179, 187, 190, 197, 200, 200, 201, 217, 217, 229, 234, 420, 424, 436, 436, 476, 477, 479, 491, 583, 587, 593, 601, 610, 611, 612, 617, 651, 652, 652, 656, 991, 992, 993, 993, 1068, 1083, 1083, 1097, 1107, 1121, 1135, 1144, 1153, 1159, 1203, 1239]}, "(0, ζ, 0)": {"ζ = 0": [0, 0, 0, 78, 78, 86, 92, 104, 106, 108, 116, 123, 124, 125, 132, 137, 138, 143, 147, 157, 163, 169, 171, 175, 176, 181, 182, 187, 196, 198, 211, 215, 217, 219, 231, 246, 421, 425, 432, 437, 476, 490, 490, 497, 586, 593, 597, 599, 609, 609, 610, 622, 641, 646, 647, 650, 990, 992, 993, 996, 1071, 1077, 1111, 1120, 1123, 1130, 1138, 1144, 1148, 1164, 1171, 1195], "ζ = 1/4*": [28, 35, 64, 78, 79, 82, 90, 101, 104, 109, 115, 118, 121, 128, 128, 137, 144, 150, 156, 159, 160, 163, 171, 175, 177, 180, 182, 188, 193, 205, 206, 216, 217, 217, 230, 238, 422, 428, 429, 436, 478, 488, 492, 496, 588, 594, 596, 598, 608, 608, 613, 621, 642, 645, 647, 650, 991, 992, 993, 995, 1072, 1076, 1114, 1122, 1124, 1131, 1140, 1145, 1146, 1162, 1174, 1192], "ζ = 1/2": [56, 56, 63, 63, 85, 85, 105, 105, 110, 110, 116, 116, 119, 119, 132, 132, 147, 147, 151, 151, 164, 164, 178, 178, 180, 180, 184, 184, 199, 199, 211, 211, 215, 215, 229, 229, 424, 424, 433, 433, 483, 483, 494, 494, 592, 592, 596, 596, 607, 607, 617, 617, 644, 644, 649, 649, 992, 992, 993, 993, 1073, 1073, 1120, 1120, 1127, 1127, 1143, 1143, 1153, 1153, 1183, 1183]}, "(0, 0, ζ)": {"ζ = 0": [0, 0, 0, 78, 78, 86, 90, 104, 106, 108, 114, 123, 125, 130, 132, 136, 137, 147, 157, 157, 160, 163, 171, 171, 176, 182, 184, 190, 196, 198, 211, 216, 217, 219, 222, 251, 422, 425, 432, 437, 476, 490, 491, 497, 581, 586, 599, 600, 609, 610, 622, 622, 641, 646, 647, 650, 990, 991, 993, 996, 1071, 1074, 1077, 1111, 1120, 1133, 1138, 1148, 1156, 1168, 1171, 1218], "ζ = 1/4*": [27, 34, 62, 68, 78, 92, 93, 104, 108, 109, 111, 127, 127, 128, 130, 136, 143, 148, 154, 157, 160, 163, 171, 175, 176, 177, 184, 191, 193, 199, 206, 212, 216, 221, 223, 243, 421, 424, 434, 438, 477, 487, 492, 497, 582, 586, 598, 599, 610, 611, 621, 622, 641, 646, 647, 649, 990, 991, 993, 995, 1070, 1074, 1083, 1107, 1114, 1133, 1139, 1151, 1156, 1158, 1187, 1214], "ζ = 1/2": [51, 51, 63, 63, 90, 90, 106, 106, 109, 109, 122, 122, 131, 131, 133, 133, 142, 142, 155, 155, 162, 162, 170, 170, 179, 179, 184, 184, 194, 194, 213, 213, 218, 218, 227, 227, 422, 422, 437, 437, 482, 482, 494, 494, 584, 584, 598, 598, 612, 612, 621, 621, 643, 643, 649, 649, 991, 991, 993, 993, 1072, 1072, 1093, 1093, 1123, 1123, 1143, 1143, 1159, 1159, 1204, 1204]}}, "density_of_states": {"bin_width_cm-1": 100, "percent_of_modes": [9, 33, 9, 0, 11, 6, 11, 0, 0, 6, 5, 10, 1]}, "mean_frequency_cm-1": 472, "mean_frequency_by_element_cm-1": {"Sr": 130, "S": 688, "O": 504}, "debye_temperature_of_the_mean_frequency_K": 906, "widest_gap_cm-1": 329, "branch_groups": [{"branches": 36, "range_cm-1": [0, 264], "kinetic_energy_percent": {"O": 56, "Sr": 33, "S": 11}}, {"branches": 4, "range_cm-1": [420, 438], "kinetic_energy_percent": {"O": 99}}, {"branches": 4, "range_cm-1": [475, 497], "kinetic_energy_percent": {"O": 100}}, {"branches": 8, "range_cm-1": [581, 622], "kinetic_energy_percent": {"O": 78, "S": 21}}, {"branches": 4, "range_cm-1": [641, 661], "kinetic_energy_percent": {"O": 78, "S": 22}}, {"branches": 4, "range_cm-1": [990, 996], "kinetic_energy_percent": {"O": 97}}, {"branches": 12, "range_cm-1": [1068, 1242], "kinetic_energy_percent": {"O": 56, "S": 44}}], "zero_point_energy_meV_per_atom": 87.9, "vibrational_free_energy_meV_per_atom": {"50 K": 88, "100 K": 86, "200 K": 75, "298 K": 58, "600 K": -26, "1000 K": -190}, "vibrational_entropy_J_per_K_mol_atoms": {"50 K": 1.7, "100 K": 6.0, "200 K": 13.8, "298 K": 19.8, "600 K": 33.2, "1000 K": 44.8}, "isochoric_heat_capacity_J_per_K_mol_atoms": {"50 K": 3.9, "100 K": 8.8, "200 K": 13.6, "298 K": 16.7, "600 K": 21.5, "1000 K": 23.5}, "isochoric_specific_heat_at_298_K_J_per_g_K": 0.544, "mean_on_site_force_constant_N_per_m": {"Sr": 103, "S": 1249, "O": 360}, "rms_displacement_along_one_axis_at_298_K_Å": {"Sr": 0.09, "S": 0.081, "O": 0.112}, "rms_displacement_along_one_axis_at_0_K_Å": {"Sr": 0.041, "S": 0.042, "O": 0.063}, "rms_displacement_by_axis_at_298_K_Å": {"Sr": {"a": 0.09, "b": 0.088, "c": 0.087}, "S": {"a": 0.08, "b": 0.081, "c": 0.08}, "O": {"a": 0.107, "b": 0.114, "c": 0.108}}}, "measured": ["Measured on SrSO4 (celestine, Pnma): heat capacity 104 J/(mol K) (291 to 324 K).", "Measured on SrSO4 (Pnma): heat capacity 102 J/(mol K) (298.15 K).", "Measured on SrSO4 (Pnma): highest zone-centre phonon 1190 cm⁻¹ (295 K, Raman spectroscopy).", "Measured on SrSO4 (Pnma): standard entropy 121.8 J/(mol K) (298 K).", "Measured on SrSO4 (Pnma): standard entropy 117 J/(mol K) (298 K).", "Measured on SrSO4 (celestite, Pnma): standard entropy 121.75 J/(mol K) (298.15 K)."], "structure": {"cell": {"a": 6.6, "b": 7.17, "c": 8.452, "beta": 127.11}, "sites": [["Sr", "4e", 0.179, 0.1614, 0.2797], ["S", "4e", 0.3062, 0.6658, 0.1943], ["O", "4e", 0.1272, 0.6732, 0.6246], ["O", "4e", 0.2059, 0.5151, 0.2484], ["O", "4e", 0.3179, 0.6107, 0.0311], ["O", "4e", 0.4338, 0.2168, 0.1355]], "relaxed_in": "r²SCAN", "starting_structure": "a guess, made by putting other elements into another crystal's structure, and relaxing or resizing it with learned potentials"}, "ground_state": {"method": "r²SCAN", "program": "dft", "energy_above_hull_meV_per_atom": 0, "magnetic_order": "none"}, "notes_on_the_results": {"notes": ["The zone's boundary is listed only where a wave doubles the cell. The softest mode there has 56% of its kinetic energy on Sr, 32% on O and 13% on S."]}, "run_times": {"this_property": ["r²SCAN single point, 37 runs (24 atoms, 32 k-points): 28 to 38 s each on 4 vCPUs (Intel Xeon), summing to 21 min.", "r²SCAN single point, 126 runs (48 atoms, 16 k-points): 10 to 52 s each on 16 vCPUs, summing to 51 min.", "r²SCAN DFPT permittivity and Born charges with their ground state (24 atoms, 36 k-points, further k-points of its own for the field's response): 18 s on 16 vCPUs (Intel Xeon).", "phonopy, phonon spectrum and thermal properties from given force constants (24 atoms): 5 s on 4 vCPUs (AMD EPYC).", "phonopy, phonon density of states from given force constants (24 atoms): 2 s on 4 vCPUs (AMD EPYC).", "phonopy, phonon dispersion from given force constants (24 atoms): 2 s on 4 vCPUs (AMD EPYC).", "Together these used 15 vCPU-hours."]}}